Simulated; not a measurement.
{"formula": "MnP2O7", "space_group": "P-1", "property": "magnetic ground state among collinear orders", "method": {"name": "r²SCAN+U (U = 1.7 eV on Mn)", "program": "dft", "known_error": "On oxides and halides with a U in our tests, it told rightly whether a magnet has a net moment or is an antiferromagnet in 158 of 184, missed measured ordered moments by 0.3 μB on average, and gave an order to 10 of 11 that really have none. Its competing phases and elements may have used any of our builds. Put on one zero, their energies agreed within 0.13 meV per atom in nine of ten, but about one magnetic run in fifty ended in another state."}, "notes": ["The moments are spins alone, and a site's is that within a sphere whose radius is about 0.4 of its atom's shortest bond.", "In our tests on oxides, the gap in r²SCAN with a U missed measured ones by 0.5 eV on average, and was about as often too wide as too narrow."], "caution": "Some of these results are doubtful; see the notes after them.", "values": {"magnetic_order": "ferromagnetic", "kind_of_order_is_decided_in_this_method": false, "net_moment_μB_per_formula_unit": 3.0, "magnetisation_T": 0.29, "site_moments_μB": {"Mn": 2.56}, "list_of_orders": [{"order": "spins opposed in half of the Mn–Mn pairs at 4.79 Å, none at 6.25 Å and none at 6.64 Å", "energy_meV_per_magnetic_atom": -0.2}, {"order": "spins opposed in half of the Mn–Mn pairs at 4.79 Å, all at 6.25 Å and all at 6.64 Å", "energy_meV_per_magnetic_atom": -0.1}, {"order": "parallel spins", "energy_meV_per_magnetic_atom": 0}, {"order": "spins opposed in none of the Mn–Mn pairs at 4.79 Å, all at 6.25 Å and all at 6.64 Å", "energy_meV_per_magnetic_atom": 0.4}, {"order": "spins opposed in all of the Mn–Mn pairs at 4.79 Å, all at 6.25 Å and none at 6.64 Å", "energy_meV_per_magnetic_atom": 0.5}]}, "structure": {"cell": {"a": 4.83, "b": 6.637, "c": 8.211, "alpha": 66.85, "beta": 89.54, "gamma": 89.42}, "sites": [["Mn", "2i", 0.2455, 0.2243, 0.238], ["P", "2i", 0.2514, 0.1036, 0.6584], ["P", "2i", 0.2664, 0.4424, 0.8239], ["O", "2i", 0.0535, 0.9565, 0.3123], ["O", "2i", 0.0786, 0.6377, 0.7296], ["O", "2i", 0.1527, 0.2823, 1.0002], ["O", "2i", 0.2798, 0.3206, 0.6929], ["O", "2i", 0.35, 0.1753, 0.4688], ["O", "2i", 0.4362, 0.4918, 0.1631], ["O", "2i", 0.4385, 0.9295, 0.7888]], "relaxed_in": "r²SCAN+U (U = 1.7 eV on Mn)", "starting_structure": "a calculated one from the Materials Project"}, "ground_state": {"method": "r²SCAN+U", "program": "dft", "energy_above_hull_meV_per_atom": 9}, "notes_on_the_results": {"notes": ["By their coarse meshes of k-points, the list's energies can be several meV off.", "The lowest orders that were compared lie within 1 meV per magnetic atom of each other, so in this method the crystal would order only below about 10 K, if at all, unless other pairs of spins couple more strongly.", "The crystal lies 9 meV per atom above another structure of this formula, one from the Materials Project in space group P-1 too but with its atoms arranged differently.", "The magnetic order is undecided, since the lowest states are too close to rank with confidence. One of them has opposed spins and no net moment, and the values are for another.", "No state is clearly lower than this one, of those found from 18 collinear starts. The list's distances and energies, per Mn, are from rougher runs with fewer k-points, on the structure relaxed from parallel spins. With the full k-points, and relaxed only where that promised a gain, the best other state lies 0.1 meV per Mn lower. That is so slight that parallel spins are shown by convention. The gap depends on the order: in r²SCAN+U and on the same k-points, another state, with opposed spins and no net moment, has a gap that is 0.09 eV wider. The list leaves out further states, from +0.5 up."]}}